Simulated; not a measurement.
{"material": "amorphous Si₆₈B₃₂ oxide", "family": "silicate glasses and oxynitrides", "design": {"base": "Si", "second": "B", "second_percent": 32, "third": null, "third_percent": 0, "fourth": null, "fourth_percent": 0, "nitrogen": 0}, "nominal_atomic_percent": {"B": 11.27, "O": 64.79, "Si": 23.94}, "method": "One cell of this glass, which learned potentials quenched from the melt and DFT then relaxed. One cell's values scatter about the glass's. Springs kept the hot anions from pairing. So fast a quench leaves more disorder than a real glass has, and the composition may really crystallise or unmix. VASP then calculated the cells in r²SCAN+rVV10 at one k-point, without spin. A cell counts as relaxed if no force is over 0.15 eV/Å. A learned potential proposes how the ions follow a strain or a field, and directions in which it slides are pinned. That can leave one cell's modulus a fifth too high. The moduli are Voigt's averages, an upper bound. Neighbours are counted within 1.32 times the cation's usual distance to its three nearest anions, and their means are over the cations. The mean bond length averages each kind of bond's median. The formation energy is from the elements' crystals and molecules, whose runs had their own cutoff and k-meshes, with no correction. The electrons' responses are plain r²SCAN's. The spectrum is of independent electrons on a finer mesh, with the empty bands raised by HSE06's shift. Tauc's line is fitted where α is 30,000 to 200,000 per cm, and no gap is given where it ends well below the cells' lowest transitions. The index is at 633 nm, from ε∞ in a finite field, with that spectrum's dispersion.", "check_against_measurements": {"summary": "Against measurements on dense films and bulk glasses of oxides and oxynitrides, this method's mean error, and its root-mean-square error in a change, were: density 1% low and 5% (45 cases); Young's modulus 18% low and 21% (29 cases); index 1% high and 3% (34 cases); dielectric constant κ 3% low and 37% (76 cases); Tauc gap 13% low and 23% (31 cases, and 1 with no value). Over amorphous materials of all sorts, they were 1% high and 2% for 50 bond lengths, and 1% high and 13% for 53 coordination numbers. No formation energy or thermal conductivity was compared.", "properties": {"density": {"bar": "met", "least_change_taken_as_resolved": "12%"}, "Young's modulus": {"bar": "missed, with an error in a change of 21% (23% among films), against a bar of 11% and 64% for predicting no change", "least_change_taken_as_resolved": "26%"}, "refractive index": {"bar": "missed, with an error in a change of 4.1% among films, against a bar of 3.5% and 19% for predicting no change", "least_change_taken_as_resolved": "7%"}, "dielectric constant κ": {"bar": "missed, with an error in a change of 37% (45% among films), against a bar of 15% and 90% for predicting no change", "least_change_taken_as_resolved": "45%"}, "Tauc gap": {"bar": "missed, with an error in a change of 23%, against a bar of 9% and 39% for predicting no change", "least_change_taken_as_resolved": "26%"}, "mean bond length": {"bar": "missed, with an error in a change of 2.7% among films, against a bar of 2% and 22% for predicting no change", "least_change_taken_as_resolved": "4%"}, "mean coordination number": {"bar": "missed, with an error in a change of 13% (15% among films), against a bar of 10% and 69% for predicting no change", "least_change_taken_as_resolved": "17%"}}}, "atoms_in_the_cell": {"B": 10, "O": 63, "Si": 24}, "density_g_per_cm3": 2.113, "youngs_modulus_gpa": 58.178, "mean_coordination": 3.706, "mean_bond_length_angstrom": 1.561, "formation_energy_ev_per_atom": -2.862, "bulk_modulus_gpa": 30.516, "shear_modulus_gpa": 24.605, "failures": [], "structure_from_the_learned_potential": {"cubic_cell_side_angstrom": 11.228, "positions_angstrom": {"B": [[7.389, 4.188, 11.027], [0.95, 6.716, 4.064], [3.713, 10.735, 0.992], [8.168, 5.563, 9.05], [9.08, 7.728, 9.65], [10.803, 8.352, 5.159], [9.131, 0.025, 6.047], [8.686, 2.681, 8.528], [1.174, 1.587, 8.866], [10.771, 3.212, 9.408]], "O": [[3.685, 7.314, 0.431], [3.005, 2.643, 6.017], [6.636, 5.595, 5.483], [5.653, 10.648, 4.41], [4.437, 10.906, 2.124], [2.351, 1.293, 9.48], [1.879, 2.819, 0.336], [7.844, 6.723, 2.248], [9.728, 1.133, 5.491], [8.948, 6.39, 9.764], [2.188, 9.896, 8.746], [8.039, 10.612, 5.507], [7.937, 11.047, 2.974], [6.383, 3.313, 0.061], [5.572, 2.138, 8.903], [1.129, 1.026, 5.033], [5.492, 6.505, 3.395], [11.223, 4.232, 10.171], [8.231, 4.609, 0.773], [9.614, 8.284, 10.768], [5.674, 6.983, 7.568], [7.487, 4.578, 9.714], [5.587, 2.157, 6.173], [2.579, 0.242, 0.732], [4.088, 1.42, 4.068], [11.084, 3.053, 3.99], [0.213, 10.12, 10.475], [7.017, 4.393, 3.155], [5.667, 4.352, 7.55], [9.627, 10.72, 7.222], [1.002, 5.407, 3.725], [3.083, 0.081, 6.712], [0.083, 1.96, 9.6], [10.953, 7.191, 4.464], [8.868, 10.721, 10.32], [7.142, 8.658, 3.826], [7.768, 2.656, 7.526], [9.882, 10.072, 1.44], [9.825, 3.43, 8.432], [8.51, 2.015, 9.714], [4.74, 4.02, 4.446], [2.646, 8.776, 6.321], [1.07, 1.616, 7.517], [3.527, 6.924, 9.085], [1.407, 7.81, 10.258], [2.061, 7.532, 4.063], [4.532, 9.265, 7.996], [3.006, 10.1, 4.087], [9.779, 8.405, 6.047], [11.208, 8.767, 8.203], [5.889, 8.334, 1.509], [6.607, 0.755, 10.904], [0.492, 9.379, 4.994], [4.154, 9.825, 0.08], [8.888, 1.245, 1.016], [9.591, 4.947, 3.057], [2.133, 5.385, 10.97], [7.946, 5.733, 7.724], [10.512, 0.705, 3.082], [5.656, 8.062, 10.068], [8.717, 8.446, 8.523], [4.268, 1.927, 11.152], [0.32, 4.341, 1.545]], "Si": [[5.918, 5.097, 4.123], [6.146, 2.804, 7.551], [2.094, 1.329, 6.305], [4.388, 2.593, 5.155], [5.71, 2.056, 10.512], [4.848, 7.809, 8.663], [4.263, 11.079, 3.711], [2.086, 8.987, 4.817], [7.198, 10.242, 4.174], [0.965, 9.128, 9.435], [8.218, 0.876, 10.803], [9.787, 9.119, 7.505], [11.106, 4.406, 3.095], [4.894, 8.387, 0.251], [9.299, 0.173, 2.177], [2.713, 1.567, 11.038], [10.919, 1.499, 4.433], [8.191, 5.142, 2.303], [6.468, 5.673, 7.073], [1.094, 4.211, 0.152], [2.673, 6.825, 10.485], [9.969, 9.814, 11.083], [3.127, 9.848, 7.438], [6.57, 7.571, 2.765]]}}, "structure_relaxed_by_dft": {"cubic_cell_side_angstrom": 11.205, "positions_angstrom": {"B": [[7.376, 4.162, 10.997], [0.953, 6.704, 4.066], [3.698, 10.707, 0.989], [8.176, 5.532, 9.02], [9.074, 7.699, 9.64], [10.777, 8.34, 5.168], [9.106, 0.047, 6.058], [8.653, 2.671, 8.505], [1.148, 1.567, 8.853], [10.735, 3.204, 9.383]], "O": [[3.706, 7.291, 0.428], [2.984, 2.653, 6.008], [6.627, 5.579, 5.456], [5.631, 10.643, 4.414], [4.429, 10.884, 2.116], [2.323, 1.274, 9.468], [1.871, 2.812, 0.337], [7.827, 6.709, 2.24], [9.719, 1.146, 5.499], [8.958, 6.356, 9.742], [2.205, 9.876, 8.736], [8.014, 10.62, 5.51], [7.911, 11.025, 2.97], [6.364, 3.292, 0.051], [5.541, 2.117, 8.876], [1.134, 1.012, 5.015], [5.473, 6.505, 3.378], [11.204, 4.221, 10.14], [8.218, 4.587, 0.767], [9.612, 8.26, 10.755], [5.691, 6.973, 7.545], [7.482, 4.55, 9.682], [5.559, 2.15, 6.145], [2.549, 0.227, 0.745], [4.062, 1.434, 4.042], [11.076, 3.048, 3.98], [0.232, 10.107, 10.47], [6.99, 4.381, 3.132], [5.662, 4.342, 7.531], [9.585, 10.718, 7.241], [1.007, 5.402, 3.703], [3.091, 0.096, 6.702], [0.051, 1.941, 9.58], [10.935, 7.167, 4.493], [8.866, 10.694, 10.294], [7.126, 8.648, 3.834], [7.74, 2.62, 7.498], [9.86, 10.05, 1.447], [9.786, 3.431, 8.411], [8.48, 2.015, 9.698], [4.712, 4.025, 4.427], [2.646, 8.765, 6.315], [1.054, 1.604, 7.501], [3.541, 6.925, 9.06], [1.419, 7.796, 10.242], [2.062, 7.526, 4.059], [4.555, 9.261, 7.968], [2.992, 10.093, 4.082], [9.744, 8.415, 6.047], [11.182, 8.766, 8.197], [5.895, 8.342, 1.506], [6.59, 0.727, 10.874], [0.487, 9.371, 4.998], [4.144, 9.805, 0.069], [8.865, 1.244, 1.01], [9.567, 4.929, 3.057], [2.144, 5.367, 10.93], [7.954, 5.7, 7.691], [10.481, 0.702, 3.086], [5.675, 8.056, 10.043], [8.69, 8.425, 8.522], [4.249, 1.892, 11.128], [0.306, 4.341, 1.531]], "Si": [[5.895, 5.093, 4.098], [6.12, 2.786, 7.528], [2.084, 1.328, 6.294], [4.36, 2.6, 5.134], [5.69, 2.028, 10.488], [4.868, 7.804, 8.637], [4.249, 11.068, 3.699], [2.08, 8.979, 4.814], [7.175, 10.235, 4.181], [0.976, 9.116, 9.421], [8.2, 0.864, 10.774], [9.754, 9.115, 7.51], [11.087, 4.4, 3.085], [4.904, 8.379, 0.245], [9.272, 0.174, 2.176], [2.691, 1.547, 11.026], [10.901, 1.498, 4.429], [8.175, 5.127, 2.292], [6.472, 5.658, 7.046], [1.093, 4.206, 0.147], [2.686, 6.81, 10.46], [9.965, 9.792, 11.069], [3.142, 9.839, 7.426], [6.563, 7.569, 2.763]]}}, "run_times": ["melt and quench on the learned potential PET-MAD-S 1.6, 6 runs (97 to 102 atoms): 2,838 to 7,536 s each on 4 vCPUs (AMD EPYC, Intel Xeon).", "r²SCAN+rVV10 relaxation in VASP, 6 runs (97 to 102 atoms): 224 to 1,117 s each on 16 vCPUs (AMD EPYC, Intel Xeon).", "r²SCAN response to a field in VASP, 4 runs (97 to 102 atoms): 716 to 1,279 s each on 16 vCPUs (AMD EPYC, Intel Xeon).", "r²SCAN+rVV10 force constants in VASP, 4 runs (97 to 102 atoms): 377 to 779 s each on 16 vCPUs (AMD EPYC, Intel Xeon).", "r²SCAN+rVV10 elastic constants in VASP, 6 runs (97 to 102 atoms): 709 to 1,104 s each on 16 vCPUs (AMD EPYC, Intel Xeon).", "HSE06 levels in VASP, 4 runs (97 to 102 atoms): 144 to 156 s each on 16 vCPUs (AMD EPYC, Intel Xeon).", "r²SCAN optical spectrum in VASP, 4 runs (97 to 102 atoms): 311 to 654 s each on 16 vCPUs (AMD EPYC, Intel Xeon).", "r²SCAN response to a field in VASP (again, by damped steps, as the Born charges had missed their sum rule) (102 atoms): 1,024 s on 16 vCPUs (Intel Xeon)."]}